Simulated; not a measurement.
{"material": "amorphous SiO₂/largely crystalline HfO₂ with an oxide layer of 50% Ba and 50% Te", "family": "dipole layers between amorphous silica and largely crystalline hafnia", "design": {"dopant": "Te", "codopant": "Ba", "share": 50}, "added_cations_1e14_per_cm2": {"Ba": 3.63, "Te": 3.63}, "method": "Learned potentials made this structure. NEP89 quenched the two films, and PET-MAD relaxed them, and then, with every mass set to 25 u, melted the middle of the stack at 5000 K, held it at 3200 K for 4.5 ps, cooled it to 1400 K in 9 ps and then to 100 K, and relaxed it. r²SCAN at 500 eV (PAW, Γ point, dipole correction) then relaxed it for up to 12 steps, towards 0.12 eV/Å. Atoms tagged 0 stayed where the potentials put them, and those tagged 2 moved as one body. The undoped stacks' and crystalline oxides' values were calculated beforehand in the DFT code, with the same PAW files. A threshold shift is the vacuum step of a blank, which is the same stack with a layer of HfO₂, less this stack's.", "check_against_measurements": "This method missed its check: for six elements, differences between mean shifts were 0.32 V off, where 0.25 was allowed and predicting no change gives 0.44. That supports a large change's direction, and not its size. The other quantities are unchecked. No measured shift was compared for Ba. No measured shift was compared for Te.", "limits": "There is no silicon channel, gate metal or fixed charge, and the layer was put at the interface by hand. The potentials have no explicit long-range electrostatics. PET-MAD's energies favour large dipoles more than r²SCAN's do, so it probably exaggerates differences between layers. The slab's free faces can set its gap. The melt's height is fixed by an assumed volume for each oxide, which the added thickness mostly repeats.", "note": "This is one small glass. Its step scatters from glass to glass by 0.6 to 1.2 V, depending on the layer, so only the mean of many is a prediction. A state's shares are as the DFT code divides it among the atoms, and another division would give other shares.", "zero_of_the_shifts": "The blank only adds HfO₂ to HfO₂, which should shift nothing, yet its vacuum step lies 0.26 ± 0.05 V from that of the stack with no layer, for an unknown cause. So the zero of these shifts is unsure by about that much, and those from the blank were mostly more negative than the measured ones.", "threshold_shift_of_all_cells_V": {"mean": -1.042, "standard_error": 0.08, "cells": 127, "mean_from_the_stack_with_no_layer": -0.766}, "r2SCAN": {"vacuum_step_hafnia_less_silica_eV": 0.672, "slab_gap_eV": 3.438, "highest_filled_state_shares": {"O": 0.96, "Si": 0.0, "Hf": 0.04, "Te": 0.0, "Ba": 0.0}, "lowest_empty_state_shares": {"O": 0.66, "Si": 0.29, "Hf": 0.0, "Te": 0.02, "Ba": 0.02}, "threshold_shift_V": -2.494, "largest_force_left_eV_per_angstrom": 0.095, "dopants": {"Ba": {"effective_coordination_number": 5.72, "oxygen_bond_angstrom": 2.734, "share_of_its_oxygens_on_Si": 0.5, "share_of_its_oxygens_on_Hf": 0.55}, "Te": {"effective_coordination_number": 3.07, "oxygen_bond_angstrom": 1.892, "share_of_its_oxygens_on_Si": 0.15, "share_of_its_oxygens_on_Hf": 0.77}}, "Si_O_Si_bridges": 43, "oxygens_on_one_Si": 10, "O_O_bonds": 0}, "structure_from_the_learned_potentials": {"cell_angstrom": [10.5, 10.5, 30.0], "elements": "O O Si O O O O O O Si Si Si Si O O Si O Si O O O Si Si O O Si O O Si O O O O Si O Si Si O O Si O O O O O O O O Si O O O Si O O O O Si Si Si Si O Si Si O O O O O Si O O Hf O O Hf O Hf Hf O O O Hf Hf O O Hf O Hf O Hf O O O Hf O Hf O O O O O Hf O O O O O O O O O O O O O O O O Hf O O Hf Hf O O O Hf O O Hf Hf O O O Hf O O Hf Hf O Hf Hf Hf Te O O Ba O Ba Ba O Te O Te O O O O O O Ba Te O", "tags": "11001001010010001110111011101010100111100110100101100101011000010011101021212121212121112222221211111221222211121111211111121122221122221221212211111111111111111111", "positions_angstrom": [[0.07, 5.68, 13.916], [4.348, 8.578, 9.974], [0.344, 5.976, 6.284], [9.718, 9.804, 5.473], [4.706, 3.174, 10.73], [4.152, 6.838, 7.971], [7.251, 0.693, 5.357], [9.108, 5.074, 11.681], [0.529, 8.757, 7.591], [7.517, 0.227, 11.348], [0.458, 9.596, 8.964], [3.5, 6.407, 6.544], [2.599, 5.552, 10.839], [6.832, 5.11, 6.834], [0.654, 3.058, 8.016], [5.507, 4.121, 6.703], [7.042, 10.345, 9.824], [9.113, 8.267, 11.158], [7.847, 5.354, 9.268], [6.113, 8.684, 7.977], [2.873, 2.131, 9.13], [3.954, 3.382, 9.292], [7.802, 5.585, 10.853], [4.323, 5.068, 6.087], [0.769, 0.566, 12.295], [10.274, 1.68, 11.787], [1.269, 5.13, 11.674], [5.189, 3.599, 8.211], [1.204, 2.053, 9.115], [5.562, 2.706, 5.831], [3.949, 5.52, 11.766], [8.28, 10.356, 7.56], [6.186, 0.378, 12.206], [6.818, 10.139, 8.244], [4.544, 0.043, 5.441], [0.081, 5.858, 15.548], [5.018, 4.257, 11.955], [8.313, 9.398, 11.994], [9.721, 8.972, 9.833], [5.759, 1.071, 5.994], [3.595, 9.379, 7.591], [2.292, 7.048, 10.389], [6.478, 4.998, 11.61], [9.48, 6.137, 7.214], [0.829, 7.257, 15.923], [8.721, 3.647, 7.564], [3.735, 7.748, 5.582], [1.795, 9.462, 9.912], [0.486, 8.895, 5.957], [9.98, 2.735, 13.036], [7.83, 7.223, 10.965], [1.92, 6.02, 6.762], [4.563, 8.34, 8.395], [4.65, 7.09, 18.387], [1.916, 9.595, 5.512], [2.937, 4.647, 9.53], [0.292, 7.362, 5.388], [2.841, 8.531, 10.703], [8.299, 6.684, 17.33], [8.717, 0.44, 6.089], [3.476, 9.358, 5.963], [0.119, 4.393, 5.806], [10.071, 3.192, 6.8], [10.434, 5.803, 12.32], [9.642, 1.796, 6.087], [0.574, 0.648, 8.587], [0.572, 2.446, 10.552], [0.784, 4.651, 16.332], [4.746, 3.511, 13.316], [8.234, 5.179, 7.701], [8.715, 1.341, 11.292], [5.866, 0.78, 7.59], [6.65, 5.937, 23.116], [7.716, 5.522, 18.353], [4.901, 7.051, 22.825], [4.883, 6.423, 20.227], [6.649, 4.564, 24.588], [6.31, 3.725, 18.066], [1.402, 3.274, 24.216], [6.261, 8.259, 20.38], [3.152, 4.565, 24.587], [6.732, 0.306, 21.022], [8.401, 8.524, 24.212], [9.986, 3.211, 17.207], [1.404, 9.779, 22.63], [1.303, 6.954, 19.235], [8.397, 4.942, 20.329], [10.13, 5.682, 21.089], [3.15, 5.937, 23.114], [3.15, 9.814, 24.588], [10.151, 0.691, 23.112], [10.151, 4.567, 24.589], [3.151, 2.124, 24.643], [6.651, 7.374, 24.641], [1.546, 1.265, 19.846], [1.402, 4.528, 22.632], [1.428, 8.33, 20.774], [9.935, 8.397, 20.91], [2.674, 8.732, 16.903], [2.68, 1.273, 18.052], [6.758, 5.877, 21.002], [8.399, 4.529, 22.633], [8.401, 3.273, 24.216], [1.282, 9.641, 19.275], [10.151, 2.126, 24.64], [3.15, 7.373, 24.639], [4.901, 1.802, 22.826], [10.151, 7.376, 24.64], [5.15, 10.281, 18.558], [0.071, 9.92, 16.535], [8.834, 3.555, 15.47], [8.399, 9.778, 22.628], [8.376, 10.229, 19.103], [10.231, 1.035, 20.954], [3.228, 8.936, 12.187], [3.187, 0.561, 20.929], [8.4, 7.053, 22.825], [5.125, 4.593, 19.289], [7.57, 3.197, 20.068], [5.193, 6.748, 16.617], [3.547, 8.298, 20.66], [4.786, 8.327, 15.156], [8.761, 1.588, 19.632], [6.65, 0.688, 23.116], [10.453, 1.714, 18.503], [5.133, 2.223, 17.21], [10.15, 9.817, 24.582], [1.402, 8.524, 24.212], [4.9, 9.775, 22.631], [1.402, 1.805, 22.825], [8.069, 9.1, 20.695], [1.302, 4.986, 20.233], [4.902, 4.526, 22.63], [6.652, 2.124, 24.642], [6.652, 9.815, 24.587], [4.901, 8.521, 24.215], [3.052, 5.791, 20.975], [8.401, 1.804, 22.825], [3.15, 0.688, 23.116], [0.741, 8.378, 17.76], [1.4, 7.054, 22.824], [4.858, 9.816, 20.537], [10.15, 5.939, 23.116], [4.902, 3.273, 24.214], [8.239, 2.704, 13.951], [3.38, 6.266, 15.611], [2.514, 0.364, 14.835], [5.713, 8.308, 12.6], [8.287, 0.966, 14.578], [7.758, 10.118, 16.701], [3.249, 3.697, 15.64], [9.056, 6.021, 16.064], [2.814, 8.05, 15.143], [1.904, 3.177, 19.963], [4.134, 0.554, 17.181], [10.248, 7.396, 11.933], [7.066, 7.52, 16.659], [0.747, 2.126, 15.893], [8.098, 2.412, 17.75], [9.287, 7.755, 18.018], [5.68, 4.84, 16.51], [3.424, 1.051, 12.342], [0.618, 0.484, 14.982], [10.071, 4.345, 18.962]]}, "structure_after_r2SCAN": {"cell_angstrom": [10.5, 10.5, 30.0], "elements": "O O Si O O O O O O Si Si Si Si O O Si O Si O O O Si Si O O Si O O Si O O O O Si O Si Si O O Si O O O O O O O O Si O O O Si O O O O Si Si Si Si O Si Si O O O O O Si O O Hf O O Hf O Hf Hf O O O Hf Hf O O Hf O Hf O Hf O O O Hf O Hf O O O O O Hf O O O O O O O O O O O O O O O O Hf O O Hf Hf O O O Hf O O Hf Hf O O O Hf O O Hf Hf O Hf Hf Hf Te O O Ba O Ba Ba O Te O Te O O O O O O Ba Te O", "tags": "11001001010010001110111011101010100111100110100101100101011000010011101021212121212121112222221211111221222211121111211111121122221122221221212211111111111111111111", "positions_angstrom": [[0.176, 5.785, 13.85], [4.361, 8.599, 9.963], [0.344, 5.976, 6.284], [9.718, 9.804, 5.473], [4.72, 3.195, 10.716], [4.152, 6.838, 7.971], [7.251, 0.693, 5.357], [9.123, 5.13, 11.674], [0.529, 8.757, 7.591], [7.535, 0.269, 11.334], [0.458, 9.596, 8.964], [3.5, 6.407, 6.544], [2.618, 5.572, 10.793], [6.832, 5.11, 6.834], [0.654, 3.058, 8.016], [5.507, 4.121, 6.703], [7.048, 10.348, 9.815], [9.118, 8.311, 11.136], [7.862, 5.372, 9.258], [6.113, 8.684, 7.977], [2.88, 2.129, 9.113], [3.955, 3.38, 9.29], [7.819, 5.629, 10.843], [4.323, 5.068, 6.087], [0.776, 0.573, 12.189], [10.282, 1.708, 11.746], [1.273, 5.151, 11.591], [5.189, 3.599, 8.211], [1.21, 2.052, 9.114], [5.562, 2.706, 5.831], [3.953, 5.525, 11.732], [8.28, 10.356, 7.56], [6.201, 0.421, 12.178], [6.818, 10.139, 8.244], [4.544, 0.043, 5.441], [0.142, 6.07, 15.47], [5.042, 4.288, 11.932], [8.338, 9.442, 11.981], [9.697, 8.994, 9.79], [5.759, 1.071, 5.994], [3.595, 9.379, 7.591], [2.329, 7.069, 10.348], [6.487, 5.042, 11.567], [9.48, 6.137, 7.214], [0.875, 7.484, 15.8], [8.721, 3.647, 7.564], [3.735, 7.748, 5.582], [1.798, 9.457, 9.885], [0.486, 8.895, 5.957], [10.008, 2.782, 12.974], [7.844, 7.265, 10.931], [1.92, 6.02, 6.762], [4.563, 8.34, 8.395], [4.761, 7.384, 18.275], [1.916, 9.595, 5.512], [2.949, 4.652, 9.491], [0.292, 7.362, 5.388], [2.853, 8.555, 10.693], [8.366, 6.905, 17.177], [8.717, 0.44, 6.089], [3.476, 9.358, 5.963], [0.119, 4.393, 5.806], [10.071, 3.192, 6.8], [10.474, 5.855, 12.271], [9.642, 1.796, 6.087], [0.574, 0.648, 8.587], [0.575, 2.5, 10.521], [0.829, 4.892, 16.301], [4.808, 3.552, 13.298], [8.234, 5.179, 7.701], [8.723, 1.383, 11.232], [5.866, 0.78, 7.59], [6.831, 6.27, 22.971], [7.83, 5.739, 18.205], [5.082, 7.384, 22.68], [5.054, 6.764, 20.123], [6.83, 4.897, 24.443], [6.41, 4.009, 18.008], [1.584, 3.606, 24.071], [6.407, 8.581, 20.247], [3.333, 4.898, 24.442], [6.959, 0.657, 20.842], [8.583, 8.857, 24.067], [10.042, 3.43, 17.173], [1.585, 10.112, 22.484], [1.451, 7.232, 19.121], [8.561, 5.214, 20.227], [10.299, 5.987, 20.953], [3.331, 6.27, 22.969], [3.332, 10.147, 24.443], [10.332, 1.024, 22.967], [10.332, 4.9, 24.444], [3.332, 2.456, 24.498], [6.832, 7.706, 24.496], [1.673, 1.552, 19.702], [1.584, 4.861, 22.487], [1.625, 8.633, 20.67], [10.125, 8.668, 20.79], [2.741, 8.921, 16.78], [2.808, 1.497, 17.9], [6.956, 6.229, 20.856], [8.58, 4.862, 22.488], [8.583, 3.606, 24.071], [1.42, 9.915, 19.153], [10.332, 2.458, 24.495], [3.331, 7.706, 24.494], [5.082, 2.135, 22.681], [10.332, 7.709, 24.495], [5.317, 10.568, 18.399], [0.15, 10.171, 16.477], [8.888, 3.714, 15.387], [8.581, 10.111, 22.483], [8.593, 10.437, 19.007], [10.381, 1.341, 20.84], [3.242, 8.971, 12.165], [3.352, 0.875, 20.768], [8.582, 7.386, 22.68], [5.258, 4.919, 19.209], [7.673, 3.492, 19.983], [5.24, 6.989, 16.507], [3.733, 8.627, 20.528], [4.803, 8.54, 15.015], [8.813, 1.818, 19.597], [6.832, 1.021, 22.97], [10.538, 1.954, 18.424], [5.216, 2.509, 17.122], [10.332, 10.15, 24.437], [1.583, 8.857, 24.067], [5.082, 10.108, 22.486], [1.584, 2.138, 22.68], [8.257, 9.333, 20.597], [1.475, 5.276, 20.129], [5.083, 4.859, 22.485], [6.833, 2.456, 24.497], [6.833, 10.148, 24.442], [5.083, 8.854, 24.069], [3.203, 6.13, 20.844], [8.582, 2.137, 22.679], [3.332, 1.021, 22.971], [0.847, 8.611, 17.69], [1.582, 7.386, 22.678], [5.032, 10.154, 20.403], [10.331, 6.272, 22.971], [5.083, 3.605, 24.069], [8.271, 2.871, 13.891], [3.422, 6.472, 15.485], [2.556, 0.602, 14.771], [5.747, 8.346, 12.587], [8.265, 1.142, 14.502], [7.858, 10.311, 16.664], [3.281, 3.913, 15.629], [9.089, 6.249, 15.881], [2.834, 8.24, 15.031], [2.056, 3.471, 19.749], [4.286, 0.835, 17.049], [10.277, 7.44, 11.861], [7.122, 7.738, 16.523], [0.822, 2.372, 15.836], [8.174, 2.619, 17.704], [9.38, 7.955, 17.861], [5.739, 5.095, 16.426], [3.49, 1.103, 12.365], [0.675, 0.728, 14.97], [10.163, 4.587, 18.885]]}, "run_times": ["melt and quench of 2 cells with the learned potential PET-MAD, 64 runs (164 atoms): 2,436 to 5,922 s each on 4 vCPUs (AMD EPYC, Intel Xeon).", "r²SCAN relaxation, 127 runs (164 atoms): 134 to 1,048 s each on 16 vCPUs (AMD EPYC, Intel Xeon).", "HSE06 single point, 4 runs (164 atoms): 400 to 877 s each on 16 vCPUs (AMD EPYC, Intel Xeon)."]}